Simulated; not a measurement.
{"subject": "Diffusion of one In adatom on bare TiN(100)", "series": ["Adatoms on bare TiN(100), in which the adatom changes", "In adatoms on bare faces of compounds and semiconductors, in which the substrate changes"], "substrate": "The cell has Ti₃₆N₃₆ and one adatom, in 8.96 × 8.96 Å at 90°, and is 21.9 Å high. The slab was cut from the bulk crystal, with 4 atomic layers. The lowest 2 are held at the bulk's places. Its lattice constants are r²SCAN+rVV10's. The clean slab was relaxed in each semilocal method, also from one random shake, which found nothing lower by over 0.02 eV.", "method": {"r²SCAN+rVV10": "Plane-wave PAW in the DFT code, with a cutoff of 510 eV (the middle of a smooth one), 4 × 4 k-points shifted off Γ, Gaussian smearing of 0.15 eV extrapolated to zero, and a dipole correction. Sites and saddles were run without spin, unless a test of each found a lower magnetic state. Each site and saddle is converged to 0.03 eV/Å on DFT's own forces, and each saddle's DFT curvature along its path is negative or nearly zero, unless a doubt says otherwise. Forces had an SCF tolerance of 1e-6 eV an atom, which is looser than the default. Each energy had the default, and the program's search for lower electronic states.", "rev-vdW-DF2": "Converged in the same way in the same cell, with a cutoff of 510 eV. Its points began at r²SCAN+rVV10's, and it had no search of its own for other sites or paths.", "RPBE": "Converged in the same way in the same cell, with a cutoff of 510 eV. Its points began at r²SCAN+rVV10's, and it had no search of its own for other sites or paths.", "search": "The learned potential PET-MAD-S v1.6.0 and then PET-OMAD-S v1.0.0, corrected to this case's 15 r²SCAN+rVV10 points, proposed the structures. From 6 unlike places it found 1 site and traced 1 path between sites. Exchange with the surface's atoms isn't covered. Every energy here is DFT's, but which sites a saddle joins, and the stability of each point in other directions, rest on that corrected potential.", "left_out": "The energies have no zero-point or thermal part, and no spin–orbit coupling. The cell is neutral, and the surface has no defects but those named."}, "known_errors": ["Against 87 measured barriers on flat faces, mostly of metals, r²SCAN+rVV10's median error is 26% (0.08 eV), more often too high than too low, which misses our mark of 20%. Between cases that share an adatom or a substrate and differ by over 0.1 eV, it has the right order in 169 of 186 pairs, with a mean error of 47% of the mean difference. The measurements have errors too, and those of different laboratories sometimes differ severalfold. Only 9 of them aren't on metals (Ge(001), Si(001), TiO2(110), graphene), and there the median error is 31% (0.09 eV), or 26% in PBEsol.", "Against 26 measured adsorption energies of metal atoms, nearly all on metals, r²SCAN+rVV10's median error is 26% (0.53 eV; always guessing the measured median gives 15%), and it binds too strongly in 21. That misses our mark of 10%.", "A harder search from other starts, begun on another potential, was made for 19 random cases of this sort (4 slower ones, on the less symmetric faces above all, had not ended, and may do worse). It changed 1 of 18 barriers by over 0.03 eV (+0.12 eV), and 3 more had a value in only one of the searches. Rearranged structures are only met by chance, and it met one over 0.1 eV below the usual search's lowest in 4 of those cases. In one its lowest site was 0.1 eV (3%) lower.", "Thicker or wider slabs of this sort weren't tried with an adatom."], "meanings": "An adsorption energy is from the clean slab and the free atom, and is negative where the atom binds. A barrier for hopping is the highest saddle on the lowest route that was found from the adatom's lowest site to a copy of it, less that site's energy. A structure counts as rearranged, and not as a site, if an atom of the slab has left its place, or if the adatom lies over 2 Å below where it would touch the slab from above (by covalent radii).", "doubts": ["Some of these results are doubtful; see the notes after them."], "energies_eV": {"barrier for hopping, in the easiest direction": {"r²SCAN+rVV10": 0.257, "rev-vdW-DF2": 0.216, "RPBE": 0.185}, "adsorption energy": {"r²SCAN+rVV10": -1.929, "rev-vdW-DF2": -1.8, "RPBE": -1.141}}, "agreement_between_methods": ["The barrier for hopping spans 0.072 eV among these 3 methods, or 33% of their mean size.", "The adsorption energy spans 0.788 eV among these 3 methods, or 49% of their mean size.", "They agree on the sign of each energy that more than one of them gives."], "rates_per_second": {"about": "At 25, 100, 250 and 400 °C, for crossing one copy of that saddle from the site that its barrier counts from, by transition-state theory with no tunnelling or recrossing. Every method takes r²SCAN+rVV10's prefactors, which treat the adatom alone, on a held slab, as a quantum harmonic oscillator. The prefactors haven't been checked against measurements, and an error of 0.1 eV in a barrier changes a rate 49-fold at 25 °C and 5.6-fold at 400 °C.", "hopping, in the easiest direction": {"prefactor": "1.1e12, 1.1e12, 1.1e12, 1.1e12 (from vibrations of 1.5, 1.5 and 3.9 THz at the site, and 2.4 and 3.3 THz across the saddle)", "r²SCAN+rVV10": "5.2e7, 3.9e8, 3.8e9, 1.4e10", "rev-vdW-DF2": "2.5e8, 1.4e9, 9.5e9, 2.7e10", "RPBE": "8.5e8, 3.6e9, 1.9e10, 4.7e10", "fastest_over_slowest": "16, 9.4, 4.9, 3.5"}}, "routes_in_r²SCAN+rVV10": {"barrier for hopping, in the easiest direction": "Routes of this height span the whole plane. On the corrected potential one of them has 1 move, of 3.0 Å, and advances by (3.0, 0.0) Å."}, "sites_and_saddles_in_r²SCAN+rVV10": {"lowest site": {"nearest_neighbours_A": "1 N at 2.29, 4 Ti at 3.18", "height_over_the_clean_slab's_outermost_atom_A": 2.23, "most_displaced_atom_of_the_slab": "Ti, by 0.06 Å", "adatom's_Bader_charge_e": -0.01, "adatom's_Hirshfeld_moment_muB": 0.0, "change_in_the_work_function_eV": 0.78, "atoms_around_the_adatom_A": "In 0.00 0.00 0.00; N 0.00 0.00 -2.29; Ti 1.52 -1.52 -2.34; Ti 1.52 1.52 -2.34; Ti -1.52 -1.52 -2.34; Ti -1.52 1.52 -2.34; N 0.00 -3.01 -2.26; N 3.01 0.00 -2.26; N -3.01 0.00 -2.26; N 0.00 3.01 -2.26"}, "saddle of the hop": {"energy_over_the_lowest_site_eV": 0.257, "nearest_neighbours_A": "1 N at 2.68, 1 N at 2.69, 2 Ti at 2.86", "height_over_the_clean_slab's_outermost_atom_A": 2.26, "most_displaced_atom_of_the_slab": "Ti, by 0.10 Å", "adatom's_Bader_charge_e": 0.06, "adatom's_Hirshfeld_moment_muB": 0.0, "change_in_the_work_function_eV": 0.54, "adatom's_rough_share_of_the_motion_along_the_path": 0.97, "atoms_around_the_adatom_A": "In 0.00 0.00 0.00; N -1.49 0.00 -2.23; N 1.51 0.00 -2.23; Ti 0.01 1.59 -2.38; Ti 0.01 -1.59 -2.38; N -1.49 3.00 -2.28; N -1.49 -3.00 -2.28; N 1.51 3.00 -2.28; N 1.51 -3.00 -2.28; Ti -2.98 1.50 -2.40; Ti -2.98 -1.50 -2.40; Ti 3.00 1.50 -2.40; Ti 3.00 -1.50 -2.40"}}, "clean_surface": {"work_function_eV": {"r²SCAN+rVV10": 2.79, "rev-vdW-DF2": 3.18, "RPBE": 2.71}, "top_layer's_d_band_centre_from_the_Fermi_level_eV": {"r²SCAN+rVV10": {"Ti": 0.83}}}, "free_atom": {"moment_muB": {"r²SCAN+rVV10": 1.0, "rev-vdW-DF2": 1.0, "RPBE": 1.0}}, "notes_on_the_results": {"doubts": ["For the lowest site and saddle of the hop, the program warned in r²SCAN+rVV10 that some electron density remains in the middle of the vacuum.", "For the clean slab, the program warned in r²SCAN+rVV10 that it couldn't rule out a lower magnetic state.", "For the lowest site and saddle of the hop, the program warned in rev-vdW-DF2 that some electron density remains in the middle of the vacuum.", "For the lowest site and saddle of the hop, the program warned in RPBE that some electron density remains in the middle of the vacuum."]}, "run_times": ["r²SCAN+rVV10 relaxation of a clean slab (72 atoms): 568 s on 16 vCPUs (AMD EPYC).", "search for sites and paths on the learned potential PET-MAD-S v1.6.0 (73 atoms): 49 s on 8 vCPUs (Intel Xeon).", "r²SCAN+rVV10 single points that steer the search in the DFT code, 2 runs (73 atoms): 112 to 615 s each on 16 vCPUs (Intel Xeon).", "search for sites and paths on the learned potential PET-OMAD-S v1.0.0, corrected to the DFT points so far, 2 runs (73 atoms): 152 to 165 s each on 8 vCPUs (AMD EPYC, Intel Xeon).", "r²SCAN+rVV10 points that settle a minimum, and its search for lower states, in the DFT code (73 atoms): 2,043 s on 16 vCPUs (AMD EPYC 9755).", "r²SCAN+rVV10 points that settle a saddle, and its search for lower states, in the DFT code (73 atoms): 780 s on 16 vCPUs (AMD EPYC).", "r²SCAN+rVV10 single point of a clean slab, with the search for lower states, in the DFT code (72 atoms): 603 s on 16 vCPUs (AMD EPYC).", "r²SCAN+rVV10 states of a free atom in the DFT code (1 atoms): 201 s on 8 vCPUs (AMD EPYC).", "r²SCAN+rVV10 single points for the adatom's vibrations in the DFT code, 2 runs (73 atoms): 195 to 313 s each on 16 vCPUs (AMD EPYC).", "rev-vdW-DF2 relaxation of a clean slab, 2 runs (72 atoms): 22 to 269 s each on 16 vCPUs (AMD EPYC).", "rev-vdW-DF2 single point of a clean slab, with the search for lower states, in the DFT code (72 atoms): 230 s on 16 vCPUs (AMD EPYC).", "rev-vdW-DF2 states of a free atom in the DFT code (1 atoms): 142 s on 8 vCPUs (AMD EPYC).", "rev-vdW-DF2 points that settle a minimum, and its search for lower states, in the DFT code (73 atoms): 586 s on 16 vCPUs (AMD EPYC 9755).", "rev-vdW-DF2 points that settle a saddle, and its search for lower states, in the DFT code (73 atoms): 1,020 s on 16 vCPUs (AMD EPYC).", "RPBE relaxation of a clean slab, 2 runs (72 atoms): 26 to 219 s each on 16 vCPUs (AMD EPYC).", "RPBE single point of a clean slab, with the search for lower states, in the DFT code (72 atoms): 207 s on 16 vCPUs (AMD EPYC).", "RPBE states of a free atom in the DFT code (1 atoms): 85 s on 8 vCPUs (Intel Xeon).", "RPBE points that settle a minimum, and its search for lower states, in the DFT code (73 atoms): 358 s on 16 vCPUs (Intel Xeon).", "RPBE points that settle a saddle, and its search for lower states, in the DFT code (73 atoms): 1,396 s on 16 vCPUs (Intel Xeon)."]}